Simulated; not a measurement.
{"formula": "SrSeS2", "space_group": "C2/c", "property": "band gap under pressure", "method": {"name": "r²SCAN+rVV10, from cells of slightly less and more volume with the shape and atoms relaxed, at 0 K", "program": "dft", "known_error": "In our tests of r²SCAN on nine mostly stiff crystals without moments, the gap's dE/d ln V was on average 1.0 eV from the measured one and its dE/dP 7 meV per GPa, though a soft crystal's error per GPa can be many times that."}, "caution": "Some of these results are doubtful; see the notes after them.", "values": {"gap_slope_with_pressure_meV_per_GPa": null, "gap_slope_with_log_volume_eV": null, "least_direct_gap_slope_with_log_volume_eV": null, "hydrostatic_bulk_modulus_GPa": 20.1}, "structure": {"cell": {"a": 8.299, "b": 7.421, "c": 8.26, "beta": 120.19}, "sites": [["Sr", "4e", 0, 0.1182, 0.25], ["Se", "4e", 0, 0.6009, 0.25], ["S", "8f", 0.1445, 0.2078, 0.6567]], "relaxed_in": "r²SCAN+rVV10", "starting_structure": "a calculated one from the Alexandria database"}, "ground_state": {"method": "r²SCAN+rVV10", "program": "dft", "energy_above_hull_meV_per_atom": 99, "band_gap_eV": 0.93, "magnetic_order": "none"}, "notes_on_the_results": {"notes": ["With 2% less and more volume (steps of 0.02 in ln V), and the shape and atoms relaxed, the pressure changes by +0.41 and −0.39 GPa, which is a bulk modulus of 20.1 GPa. Each 1% of volume changes a by 0.19%, b by 0.15% and c by 0.04%, and the angles too.", "The r²SCAN+rVV10 gap changes by −39 meV when squeezed and by +22 meV when stretched. Those make no single slope. The squeezed side alone gives a dE/d ln V of 1.97 eV and the stretched side 1.08, and neither counts as a result.", "The least direct gap changes by −33 meV when squeezed and by −3 meV when stretched. Those make no single slope. The squeezed side alone gives a dE/d ln V of 1.63 eV and the stretched side −0.13, and neither counts as a result.", "In this method a strain lowers the structure's energy, so it is mechanically unstable, and these results are for it with its symmetry kept.", "The remaining notes are on the crystal's structure and ground state.", "Started from a learned potential's guess instead, DFT relaxes the crystal into another form, with space group C2/c and 27.64 Å³ per atom, which is 21 meV per atom lower, and which the energy above the hull doesn't count.", "At its size, the gap in r²SCAN+rVV10 is typically 20 to 40% too narrow, by our tests, and can be under half the real one."]}, "run_times": {"this_property": ["r²SCAN+rVV10 relaxation in a fixed cell, 9 runs (8 atoms, 175 k-points): from 8 s (5 steps) to 13 s (4 steps) on 16 vCPUs (AMD EPYC), summing to 95 s.", "r²SCAN+rVV10 single point with band energies (8 atoms, 128 k-points, bands at 54 k-points): 8 s on 16 vCPUs (AMD EPYC).", "r²SCAN+rVV10 single point with band energies, 2 runs (8 atoms, 45 k-points): 9 s (bands at 58 k-points) and 13 s (bands at 54 k-points) on 4 vCPUs (AMD EPYC).", "Together these used 29 vCPU-minutes."]}}